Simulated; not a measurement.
{"formula": "RbMnCrSe3", "space_group": "P2_1/m", "property": "altermagnetism and spin splitting", "method": {"name": "r²SCAN+rVV10", "program": "dft", "known_error": "Its classing of a given order agreed with a second analysis for all 137 antiferromagnets in our tests, so it is as sure as the calculated order and structure."}, "notes": ["In the calculated order, spins are opposed in all of the Mn–Mn pairs at 2.85 Å and in all of the Cr–Mn pairs at 3.17 Å. The real crystal's pattern can be another.", "The remaining notes are on the crystal's structure and ground state.", "Without a U, the gap in r²SCAN+rVV10 of a compound with moments on an open d shell can be several times too narrow.", "r²SCAN+rVV10 can choose the wrong magnetic order, or give one to a crystal that really has none."], "structure": {"cell": {"a": 8.621, "b": 3.87, "c": 9.817, "beta": 113.29}, "sites": [["Rb", "2e", 0.2345, 0.25, 0.2526], ["Mn", "2e", 0.0788, 0.25, 0.6129], ["Cr", "2e", 0.6733, 0.25, 0.1406], ["Se", "2e", 0.1295, 0.25, 0.8732], ["Se", "2e", 0.5229, 0.25, 0.8651], ["Se", "2e", 0.77, 0.25, 0.4412]], "relaxed_in": "r²SCAN+rVV10", "starting_structure": "a calculated one from the Alexandria database"}, "values": {"is_altermagnet": false, "largest_spin_moment_within_a_sphere_μB": 3.96}, "ground_state": {"method": "r²SCAN+rVV10", "program": "dft", "energy_above_hull_meV_per_atom": 31, "magnetic_order": "antiferromagnetic"}, "notes_on_the_results": {"notes": ["It isn't an altermagnet, since a translation takes one spin's atoms to the other's, which makes the two spins' bands the same at every k-point. None of the orders that were searched is one."]}}